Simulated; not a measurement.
{"formula": "CeIn3", "space_group": "Pm-3m", "property": "the formation energy and the cohesive energy", "method": {"name": "the RPA on formation and cohesion, starting from the crystal as relaxed in r²SCAN", "program": "VASP 6.6.1", "as_run": ["VASP calculated the energy by the RPA, with exact exchange, on r²SCAN's orbitals, for the structure that r²SCAN relaxed, and moved no atom."], "by_quantity": ["formation energy: RPA; from fcc In"], "in_general": "Exact exchange plus correlation in the random-phase approximation (RPA), on r²SCAN's orbitals, for the relaxed crystal, its elements and most free atoms, without vibrations. It takes metals and magnets. In our tests it missed 41 measured formation enthalpies by 0.05 eV per atom on average, and r²SCAN by 0.07. Twelve light insulators' cohesive energies were 0.1 to 0.4 eV per atom below the measurements in Goldzak et al. (2022). VASP gives the exchange and correlation energies. In a second check, our DFT code repeats them for the crystal and most elements, but no free atom. Our own scripts combine and extrapolate runs with several cutoffs, k-meshes, boxes and frozen cores.", "caveats": ["In our two tests on magnetic alloys the RPA was no surer than r²SCAN: both came within 0.02 eV per atom of CoPt's measured formation enthalpy, and bound FePt about 0.1 too strongly.", "The error is judged from the changes with the k-mesh and from tests against a second program. It leaves out the RPA's own error.", "The RPA's orbitals, r²SCAN's and not PBEsol's, were chosen here partly because they matched measured energies and volumes slightly better, in tests that may have included this crystal."]}, "notes": ["VASP calculated the energy by the RPA, with exact exchange, on r²SCAN's orbitals, for the structure that r²SCAN relaxed, and moved no atom.", "In our two tests on magnetic alloys the RPA was no surer than r²SCAN: both came within 0.02 eV per atom of CoPt's measured formation enthalpy, and bound FePt about 0.1 too strongly.", "The error is judged from the changes with the k-mesh and from tests against a second program. It leaves out the RPA's own error. The calculations went as far as 54 k-points for CeIn₃."], "caution": "Some of these results are doubtful; see the notes after them.", "structure": {"cell": {"a": 4.697}, "sites": [["Ce", "1a", 0, 0, 0], ["In", "3c", 0, 0.5, 0.5]], "relaxed_in": "r²SCAN", "starting_structure": "a measured one from the Crystallography Open Database"}, "values": {"formation_energy_by_the_RPA_in_eV_per_atom": "-0.5 (from fcc In)", "cohesive_energy_by_the_RPA_in_eV_per_atom": null}, "notes_on_the_results": {"notes": ["Formation energy by the RPA: −0.50 ± 0.09 eV per atom, from fcc Ce (space group Fm-3m) and fcc In (space group Fm-3m), whose energies were found beforehand. Solid Ce and In are as r²SCAN+rVV10 relaxed them.", "r²SCAN itself gives a formation energy of −0.538 eV per atom, from tetragonal In (space group I4/mmm).", "There is no cohesive energy by the RPA, since this set-up has no energy for a free atom of Ce. r²SCAN itself gives a cohesive energy of 3.33 eV per atom.", "CeIn₃ was run with spin, in the magnetic order that it was relaxed in, and r²SCAN's orbitals give it up to 0.9 μB on an atom.", "In our test the RPA put metallic Ce with a moment 0.29 eV per atom above the denser form without one, and r²SCAN put it 0.12 above. So where Ce with a moment is set against Ce without, the error allows a guessed 0.3 eV for each such atom."], "on_the_method": {"caveats": ["In our test the RPA put metallic Ce with a moment 0.29 eV per atom above the denser form without one, and r²SCAN put it 0.12 above. So where Ce with a moment is set against Ce without, the error allows a guessed 0.3 eV for each such atom."], "uncertainty_of_the_calculation": {"formation energy": "0.09 eV per atom"}}}, "run_times": {"this_calculation": ["Choice of k-meshes: 1 s on 4 vCPUs (AMD EPYC).", "VASP, r²SCAN ground state, 2 runs (8 atoms, spin-polarised): 74 s (12 k-points) and 3.2 h (12×12×12 k-mesh) on 16 vCPUs (AMD EPYC).", "VASP, RPA@r²SCAN total energy with its ground state (8 atoms, 12 k-points, 400 eV cutoff, all bands, 267 eV response cutoff, spin-polarised): 4.4 h on 32 vCPUs (AMD EPYC).", "VASP, EXX@r²SCAN energy with its ground state, 2 runs (8 atoms, 12 k-points, spin-polarised): 2.9 min each on 16 vCPUs.", "VASP, RPA@r²SCAN total energy at reduced cutoffs with its ground state (8 atoms, 12 k-points, 320 eV cutoff, bands to 160 eV, 109 eV response cutoff, spin-polarised): 14 min on 16 vCPUs (AMD EPYC).", "VASP, RPA@r²SCAN total energy at reduced cutoffs with its ground state, 2 runs (8 atoms, 320 eV cutoff, bands to 160 eV, 109 eV response cutoff, spin-polarised): 30 min (24 k-points) and 57 min (54 k-points) on 32 vCPUs.", "Together these used 244 vCPU-hours."]}}